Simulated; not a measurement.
{"formula": "Ag6PdF8", "space_group": "P-31m", "property": "electric field gradients and quadrupole couplings", "method": {"name": "r²SCAN", "program": "dft", "known_error": "In our tests on 74 crystals, none a known magnet or with a U, 83 quadrupole couplings lay typically 10% from the measured ones, but small ones can be far off, and in four salts with nearly degenerate d orbitals Fe's Mössbauer splittings were mostly 1.6 to 3 times too large."}, "notes": ["The gradients are for atoms at rest. Vzz is the tensor's principal value of largest size. A site's number counts its element's sites in the structure's order.", "The gradients are those of the magnetic state, whose order, uneven filling of the orbitals or slight distortion can give a site a gradient or an asymmetry that the structure's symmetry forbids. Where it makes a site's atoms differ, the largest is given.", "The remaining notes are on the crystal's structure and ground state.", "r²SCAN can choose the wrong magnetic order, or give one to a crystal that really has none."], "caution": "The crystal's structure or ground state is in some doubt; see the notes after the results.", "values": {"sites": {"Ag": {"Vzz_1e21_V_per_m2": 5.19, "asymmetry": 0.04, "Vzz_axis": "towards a neighbouring F"}, "Pd": {"Vzz_1e21_V_per_m2": null}, "F1": {"Vzz_1e21_V_per_m2": -1.85, "asymmetry": 0.0}, "F2": {"Vzz_1e21_V_per_m2": 6.6, "asymmetry": 0.26}}}, "structure": {"cell": {"a": 7.155, "c": 4.918}, "sites": [["Ag", "6k", 0.3949, 0, 0.2622], ["Pd", "1a", 0, 0, 0], ["F", "2d", "1/3", "2/3", 0.5], ["F", "6k", 0.2629, 0, 0.7752]], "relaxed_in": "r²SCAN", "starting_structure": "a calculated one from the Alexandria database"}, "ground_state": {"method": "r²SCAN", "program": "dft", "energy_above_hull_meV_per_atom": 52, "magnetic_order": "antiferromagnetic"}, "notes_on_the_results": {"notes": ["In 10²¹ V/m², Vzz comes out as −0.67 (asymmetry 0.00) at Pd. That isn't given as a value, since it's what is left of large parts that cancel, on which our codes have disagreed.", "Among the atoms of Ag, Vzz lies along 3 different directions.", "By Löwdin's projections, Ag's d orbitals hold 9.95 electrons, and dxy + dx²−y² − (dxz + dyz)/2 − dz² is +0.01, with z along the axis of Vzz. These counts move charge from anions to cations, so they compare only between sites with like neighbours, and to about 0.03 electron. A positive imbalance makes Vzz more positive, but uneven p orbitals, which aren't counted, often outweigh it.", "The remaining notes are on the crystal's structure and ground state.", "The crystal's relaxation began in space group P-3 with 15 atoms in the primitive cell, and ended within 0.03 Å of the higher symmetry of space group P-31m.", "Without a U, the gap in r²SCAN of a compound with moments on an open d shell can be several times too narrow."]}, "run_times": {"this_property": ["r²SCAN single point with electric field gradients (30 atoms, 81 k-points, spin-polarised): 19 s on 16 vCPUs (AMD EPYC).", "r²SCAN single point (30 atoms, 81 k-points, spin-polarised): 30 s on 16 vCPUs (AMD EPYC).", "Together these used 13 vCPU-minutes."]}}